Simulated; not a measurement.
{"formula": "La5AsS5", "space_group": "C2/m", "property": "electric field gradients and quadrupole couplings", "method": {"name": "r²SCAN+rVV10", "program": "dft", "known_error": "In our tests on 74 crystals, 83 quadrupole couplings of various elements lay typically 10% from the measured ones, and within 25% four times in five, though small ones can be far off."}, "notes": ["The gradients are for atoms at rest. Vzz is the tensor's principal value of largest size. A coupling is the size of eQVzz/h, for the isotope's tabulated quadrupole moment Q (Stone, IAEA, INDC(NDS)-0833, 2021). A site's number counts its element's sites in the structure's order."], "caution": "Some of these results are doubtful; see the notes after them.", "values": {"sites": {"La1": {"Vzz_1e21_V_per_m2": -9.66, "asymmetry": 0.23, "isotope": "139La", "quadrupole_coupling_size_MHz": 48.1, "highest_NQR_line_MHz": 10.3}, "La2": {"Vzz_1e21_V_per_m2": -3.28, "asymmetry": 0.07, "isotope": "139La", "quadrupole_coupling_size_MHz": 16.4, "highest_NQR_line_MHz": 3.5}, "La3": {"Vzz_1e21_V_per_m2": 5.31, "asymmetry": 0.59, "isotope": "139La", "quadrupole_coupling_size_MHz": 26.5, "highest_NQR_line_MHz": 5.46}, "As": {"Vzz_1e21_V_per_m2": -0.82, "asymmetry": 0.88, "Vzz_axis": "towards a neighbouring La", "isotope": "75As", "quadrupole_coupling_size_MHz": 6.14, "highest_NQR_line_MHz": 3.44}, "S1": {"Vzz_1e21_V_per_m2": 1.06, "asymmetry": 0.14, "isotope": "33S", "quadrupole_coupling_size_MHz": 1.78, "highest_NQR_line_MHz": 0.894}, "S2": {"Vzz_1e21_V_per_m2": -0.93, "asymmetry": 0.09, "isotope": "33S", "quadrupole_coupling_size_MHz": 1.57, "highest_NQR_line_MHz": 0.785}, "S3": {"Vzz_1e21_V_per_m2": -1.07, "asymmetry": 0.32, "isotope": "33S", "quadrupole_coupling_size_MHz": 1.8, "highest_NQR_line_MHz": 0.915}}}, "structure": {"cell": {"a": 13.266, "b": 5.9, "c": 8.397, "beta": 108.39}, "sites": [["La", "2a", 0, 0, 0], ["La", "4i", 0.3341, 0, 0.6613], ["La", "4i", 0.339, 0, 0.1773], ["As", "2b", 0, 0.5, 0], ["S", "2d", 0, 0.5, 0.5], ["S", "4i", 0.1698, 0, 0.3306], ["S", "4i", 0.1739, 0, 0.8447]], "relaxed_in": "r²SCAN+rVV10", "starting_structure": "a calculated one from the Alexandria database"}, "ground_state": {"method": "r²SCAN+rVV10", "program": "dft", "energy_above_hull_meV_per_atom": 70, "magnetic_order": "none"}, "notes_on_the_results": {"notes": ["By Löwdin's projections, As's p orbital along the axis of Vzz holds 1.31 electrons, and the two across it 1.30 each on average. These counts move charge from anions to cations, so they compare only between sites with like neighbours, and to about 0.03 electron. In our tests an imbalance of under 0.2 electron followed the gradient poorly.", "At La1, La2, La3, S1, S2 and S3, a coarser mesh of k-points may change the gradient by up to a quarter, or by 0.04 × 10²¹ V/m² where it is small.", "Where the asymmetry is near 1, Vzz's sign and axis say little."]}, "run_times": {"this_property": ["r²SCAN+rVV10 single point with electric field gradients, 2 runs (11 atoms): 13 s (288 k-points) and 21 s (648 k-points) on 16 vCPUs (AMD EPYC).", "r²SCAN+rVV10 single point (11 atoms, 288 k-points): 23 s on 16 vCPUs (AMD EPYC).", "Together these used 15 vCPU-minutes."]}}